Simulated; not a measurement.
{"formula": "Zn3In2S6", "space_group": "P3m1", "property": "Raman spectrum", "method": {"name": "harmonic modes at Γ, from force constants by displacements in r²SCAN+rVV10, and Born charges and Raman tensors by perturbation theory in r²SCAN, with Placzek's formula for a powder's areas at 532 nm and 300 K, off resonance", "program": "The DFT code, with our own scripts for the modes, their symmetries and their areas", "known_error": "In our tests on 40 insulators, half of 110 measured Raman lines were met within 1.4%, and nine in ten within 7%."}, "notes": ["Strongest means of largest area. Widths aren't calculated, and a narrow line may stand taller.", "Only a few kinds of bond are examined in naming a mode's motion, so it may also stretch others.", "Wavevectors q are in the reciprocal axes of the conventional cell."], "caution": "Some of these results are doubtful; see the notes after them.", "values": {"lines_allowed_by_symmetry": 20, "strongest_line_cm-1": null, "strongest_line_percent_of_area": null, "strongest_line_efficiency_1e-9_per_cm_per_sr": null, "total_efficiency_1e-9_per_cm_per_sr": null, "lines": [{"frequency_cm-1": 32, "symmetry": "E", "area_percent_of_strongest": null, "kinetic_energy_and_motion": "In 50%, S 26%, Zn 24%"}, {"frequency_cm-1": 37, "symmetry": "E", "area_percent_of_strongest": null, "kinetic_energy_and_motion": "Zn 43%, S 30%, In 27%"}, {"frequency_cm-1": 50, "symmetry": "E", "area_percent_of_strongest": null, "kinetic_energy_and_motion": "Zn 45%, In 32%, S 23%"}, {"frequency_cm-1": 63, "symmetry": "E", "area_percent_of_strongest": null, "kinetic_energy_and_motion": "Zn 68%, S 27%"}, {"frequency_cm-1": 84, "symmetry": "A1", "area_percent_of_strongest": null, "kinetic_energy_and_motion": "Zn 41%, In 30%, S 29%"}, {"frequency_cm-1": 94, "symmetry": "A1", "area_percent_of_strongest": null, "kinetic_energy_and_motion": "In 50%, S 28%, Zn 23%"}, {"frequency_cm-1": 143, "symmetry": "A1", "area_percent_of_strongest": null, "kinetic_energy_and_motion": "Zn 75%"}, {"frequency_cm-1": 176, "symmetry": "E", "area_percent_of_strongest": null, "kinetic_energy_and_motion": "S 91%"}, {"frequency_cm-1": 184, "symmetry": "A1", "area_percent_of_strongest": null, "kinetic_energy_and_motion": "Zn 56%, In 32%"}, {"frequency_cm-1": 209, "symmetry": "A1", "area_percent_of_strongest": null, "kinetic_energy_and_motion": "S 58%, Zn 39%"}, {"frequency_cm-1": 225, "symmetry": "E", "area_percent_of_strongest": null, "kinetic_energy_and_motion": "S 78%, In 21%"}, {"frequency_cm-1": 240, "symmetry": "E", "area_percent_of_strongest": null, "kinetic_energy_and_motion": "S 73%, Zn 26%; stretches Zn–S"}, {"frequency_cm-1": 253, "symmetry": "A1", "area_percent_of_strongest": null, "kinetic_energy_and_motion": "S 86%"}, {"frequency_cm-1": 270, "symmetry": "A1", "area_percent_of_strongest": null, "kinetic_energy_and_motion": "S 91%"}, {"frequency_cm-1": 283, "symmetry": "E", "area_percent_of_strongest": null, "kinetic_energy_and_motion": "S 70%, Zn 30%; stretches Zn–S"}, {"frequency_cm-1": 307, "symmetry": "E", "area_percent_of_strongest": null, "kinetic_energy_and_motion": "S 71%, Zn 29%; stretches Zn–S"}, {"frequency_cm-1": 312, "symmetry": "E", "area_percent_of_strongest": null, "kinetic_energy_and_motion": "S 79%, In 20%"}, {"frequency_cm-1": 322, "symmetry": "A1", "area_percent_of_strongest": null, "kinetic_energy_and_motion": "S 83%; stretches Zn–S"}, {"frequency_cm-1": 338, "symmetry": "A1", "area_percent_of_strongest": null, "kinetic_energy_and_motion": "S 85%; stretches Zn–S"}, {"frequency_cm-1": 397, "symmetry": "A1", "area_percent_of_strongest": null, "kinetic_energy_and_motion": "S 86%; stretches Zn–S"}], "optical_modes_by_where_symmetry_allows_them": {"Raman and infrared": "10A1 + 10E"}, "mean_electronic_permittivity": 7.3}, "structure": {"cell": {"a": 3.859, "c": 18.157}, "sites": [["Zn", "1a", 0, 0, 0], ["Zn", "1a", 0, 0, 0.4221], ["Zn", "1b", "1/3", "2/3", 0.5892], ["In", "1b", "1/3", "2/3", 0.1845], ["In", "1c", "2/3", "1/3", 0.7957], ["S", "1a", 0, 0, 0.2401], ["S", "1a", 0, 0, 0.556], ["S", "1a", 0, 0, 0.8764], ["S", "1b", "1/3", "2/3", 0.0461], ["S", "1b", "1/3", "2/3", 0.3847], ["S", "1b", "1/3", "2/3", 0.7232]], "relaxed_in": "r²SCAN+rVV10", "starting_structure": "a calculated one from the Materials Project"}, "ground_state": {"method": "r²SCAN+rVV10", "program": "dft", "energy_above_hull_meV_per_atom": 78, "magnetic_order": "none"}, "notes_on_the_results": {"notes": ["In r²SCAN+rVV10 the least direct gap is only 0.32 eV, under our limit of 0.7 eV, below which a response of third order depends strongly on the gap, and may not be converged. So the lines' areas are unsettled, and nothing that rests on them counts as a value.", "Its lines under 50 cm⁻¹ aren't counted among the strongest, in the shares or in the efficiencies. They lie close to the laser's own line, and their areas go nearly as the inverse square of an unsure frequency. As calculated, and in percent of the strongest line above 50 cm⁻¹, those areas are 48 at 32, 11 at 37 and 19 at 50 cm⁻¹.", "By the unsettled areas, the line of largest area above 50 cm⁻¹, at 84 cm⁻¹ and of symmetry A1, has an efficiency of 19987 × 10⁻⁹ per cm and steradian, and 39% of the area of all the transverse lines above 50 cm⁻¹. Together, they have 51873 × 10⁻⁹ per cm and steradian.", "In the vibration at 84 cm⁻¹, with the largest move of an atom taken as 0.1 Å, the first-order changes of length include 0.00 to +0.04 Å for Zn–S (2.24 to 2.43 Å long, and changing most at 2.43) and −0.02 to +0.02 Å for In–S (2.45 to 2.67 Å long).", "For the three strongest lines above 50 cm⁻¹ by the unsettled areas, the sites with at least 15% of the kinetic energy are: In1 (30%) and Zn2 (24%) in the A1 line at 84 cm⁻¹; S1 (42%) and S2 (29%) in the A1 line at 253 cm⁻¹; S2 (36%), S1 (32%) and S5 (20%) in the A1 line at 270 cm⁻¹. An element's sites are numbered in the structure's order.", "With a least direct gap of only 0.32 eV in r²SCAN+rVV10, the Raman strengths are rough, and in our test a gap of 1.2 eV gave ZnO the wrong strongest line. They grow fast as a gap narrows, so any error in the gap shows in them, and a laser of 2.33 eV that is near the real gap, or above it, gives other strengths, by resonance.", "Polar modes are given at their transverse frequencies, with only the Raman area that is scattered within about 15 cm⁻¹ of those. Their longitudinal and oblique waves scatter at other frequencies, up to 404 cm⁻¹, and are left out of the lines, the total and the shares.", "Its harmonic spectrum, by frozen waves, has a mode of 16i cm⁻¹ at q = (1/3, 1/3, 1/3), so the crystal may distort at 0 K, and all of this is for the undistorted structure.", "The remaining notes are on the crystal's structure and ground state.", "In r²SCAN+rVV10, a gap as narrow as this crystal's is often half the real one, or less."]}, "run_times": {"this_property": ["r²SCAN+rVV10 finite-difference Γ-point phonons with their ground state (11 atoms, 200 k-points): 1.9 min on 16 vCPUs (AMD EPYC).", "r²SCAN DFPT permittivity and Born charges with their ground state (11 atoms, 200 k-points, further k-points of its own for the field's response): 32 s on 16 vCPUs (AMD EPYC).", "r²SCAN DFPT Raman tensors and χ⁽²⁾ with their ground state (11 atoms, 72 k-points, 1,296-point k-mesh for the density and further k-points of its own for the field's response): 12 min on 16 vCPUs (AMD EPYC).", "Together these used 4.0 vCPU-hours."]}}